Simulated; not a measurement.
{"formula": "PdIn", "space_group": "Pm-3m", "property": "dilute substitutional solute", "of": {"solute": "Sb"}, "method": {"name": "r²SCAN supercell, relaxed in a fixed cell and corrected for its strain", "program": "dft", "known_error": "In pure non-magnetic metals, plain r²SCAN missed 22 measured heats of solution by 0.13 eV on average and up to 0.5, 32 changes of volume by 0.6 Å³ and up to 3.8, with transition metals' the worst, and 18 bindings with a vacancy by 0.07 eV and up to 0.2, and all three heats at saturation were 0.3 to 0.7 eV too high; no compound was checked."}, "notes": ["One atom of Sb took the place of one of In or Pd in a supercell of 54 atoms that repeats every 9.8 Å, and the atoms were relaxed in the fixed cell. Each of two unlike sites was calculated.", "The remaining notes are on the crystal's structure and ground state.", "A real form can lie above another if it is made at high pressure or temperature. DFT can also misrank two forms, as r²SCAN puts rutile above anatase, and hcp Co above bcc."], "caution": "The crystal's structure or ground state is in some doubt; see the notes after the results.", "structure": {"cell": {"a": 3.267}, "sites": [["Pd", "1a", 0, 0, 0], ["In", "1b", 0.5, 0.5, 0.5]], "relaxed_in": "r²SCAN", "starting_structure": "a calculated one from the Materials Project"}, "values": {"replaces": "In", "heat_of_solution_from_its_element_eV": 0.41, "chemical_potential_of_the_replaced_atom_for_that_heat_from_its_element_eV": -0.49, "heat_of_solution_at_saturation_eV": 0.65, "change_of_volume_Å3_per_solute_atom": 5.9, "strongest_binding_with_a_neighbouring_vacancy_that_is_not_rare_at_that_chemical_potential_eV": 0.06, "that_vacancy_is_of": "Pd"}, "ground_state": {"method": "r²SCAN", "program": "dft", "energy_above_hull_meV_per_atom": 6, "magnetic_order": "none"}, "notes_on_the_results": {"notes": ["Its heat of solution on In is 0.41 eV, counted from rhombohedral Sb (space group R-3m). That is for the growth of the host that favours the solute most, with a chemical potential, counted from the element at 0 K, of −0.49 eV for In, in equilibrium with solid Pd₁₃In₉ (structure by analogy) and solid Pd₂In₃ from the Materials Project. The heat would be 2.27 eV on Pd, in the growth that favours each. At saturation the heat on In is 0.65 eV, with chemical potentials, counted from the elements at 0 K, of −0.24 eV for Sb and −0.49 eV for In, in equilibrium with solid Pd₁₃In₉ (structure by analogy), solid Pd₂In₃ from the Materials Project and solid Pd₃InSb₂ from Alexandria. That heat depends on how stable solid Pd₁₃In₉ and solid Pd₃InSb₂ really are, for which only a predicted structure was used. The higher the heat at saturation, the less dissolves.", "With the Sb on In, relaxing moves the nearest atoms: 8 Pd by 0.08 Å outwards; 6 In by under 0.01 Å. The Sb stays on the site, and as nearest neighbours has 8 Pd at 2.91 Å and 6 In at 3.26 Å. By the cell's stress and the host's bulk modulus, each atom of Sb would swell the crystal by 5.9 Å³, or 34% of a mean atom's volume. This state has no moments, and no run started with one on the solute.", "On Pd the Sb would change the volume by +16.0 Å³, and has 8 In at 2.99 Å and 6 Pd at 3.25 Å.", "Its binding energy with a vacancy of Pd at 2.83 Å is 0.06 eV, so they attract. There the Sb, which is on In, moves 0.05 Å towards the empty site. With other neighbours it is 0.24 eV for In at 3.27 Å. Each is counted from the solute and the vacancy in cells of their own, with every cell corrected for its strain. A lone vacancy takes 0.14 eV on Pd and 0.89 eV on In, in the growth for which the heat of solution is given. A kind that takes over 0.3 eV more than the cheapest is rare, and its binding doesn't count.", "No site between the atoms was calculated. Each cell was relaxed again after the Sb, or a lone vacancy's neighbour, had been pushed 0.3 Å off its place, so that no symmetry could hold it. That gained no more than 0.02 eV. A lower form may still have been missed. Zero-point motion and the entropy of vibrations are left out.", "The remaining notes are on the crystal's structure and ground state.", "Another structure of this formula, one built by analogy with a form of PdAl, in space group P2_13, lies 6 meV per atom below the crystal."]}, "run_times": {"this_property": ["Choice of a supercell: 4 s on 16 vCPUs (AMD EPYC).", "r²SCAN single point (2 atoms, 6,912 k-points): 6 s on 4 vCPUs (AMD EPYC).", "r²SCAN single point, 2 runs (2 atoms, 6,912 k-points): 7 to 9 s each on 4 vCPUs (AMD EPYC).", "r²SCAN single point, 12 runs: from 15 s (54 atoms, 3×3×3 k-mesh, spin-polarised) to 2.4 min (53 atoms, 256 k-points) on 16 vCPUs, summing to 10 min.", "r²SCAN relaxation in a fixed cell, 18 runs (3×3×3 k-mesh): from 14 s (54 atoms, 4 steps) to 1.9 min (54 atoms, 5 steps) on 16 vCPUs, summing to 14 min.", "Together these used 6.5 vCPU-hours.", "Its runs, timed or not, include those on the perfect crystal, but not any shared ones behind its elements' energies and its competing phases."]}}